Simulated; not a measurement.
{"formula": "Na3CoGa3O8", "space_group": "R-3m", "property": "orbital make-up of the electronic states", "method": {"name": "r²SCAN+U (U = 2.3 eV on Co), with Löwdin's projections of the states", "program": "our DFT code", "known_error": "In our tests on eleven compounds of Cr to Ni, VASP's U, which acts on other orbitals than our DFT code's, gave the d states 1 to 9 points more of the valence edge, in one made the lowest empty state another band's, and moved the d states' centre up by up to 0.4 eV and the anion's p down by up to 0.6 in the five where those were compared, while another choice of orbitals often changes a share by 10 to 60% of itself."}, "notes": ["Our DFT code projects the states on free atoms' orbitals, made orthogonal by Löwdin's method, and our own script averages over energy, so counts and shares are approximate.", "A shell's centre is the mean energy of the middle 80% of its filled states, over all its element's atoms, and its marks are the means around their 10% and 90% points. Its count includes its share of the bonds, so a formally empty shell has one too.", "What a shell has below the lowest energy that is counted, as in the 2s bands of N, O and F, is left out, so its count can be short.", "Energies are from the valence-band top, and states are counted down to −12 eV, or −17 for Ga 4s. A shell may have gaps between its marks, so its centre is a mean and needn't be a level. Weight in a distant band can pull a mark far out, and the centre too.", "The U lowers the filled states of the shell that it acts on and raises the empty ones, so these figures depend on its size.", "The shares of the highest filled and the lowest empty state are means over any states that are degenerate with them. Those within 0.3 eV can differ, since a flatter band nearby can outweigh that state.", "The rest of the states lies in shells that aren't named, such as most elements' outer s, or in no orbital, as between the atoms. Most metals' empty p shells aren't projected on, so their neighbours' counts and shares take in part of that weight.", "The remaining notes are on the crystal's structure and ground state.", "In our tests on oxides, the gap in r²SCAN with a U missed measured ones by 0.5 eV on average, and was about as often too wide as too narrow.", "r²SCAN+U can choose the wrong magnetic order, or give one to a crystal that really has none."], "caution": "The crystal's structure or ground state is in some doubt; see the notes after the results.", "values": {"filled_shells": {"Co 3d": {"electrons_per_atom": 6.9, "centre_eV": -3.3, "lower_mark_eV": -5.6, "upper_mark_eV": -0.9}, "Ga 4s": {"electrons_per_atom": 0.5, "centre_eV": -5.25, "lower_mark_eV": -6.2, "upper_mark_eV": -3.1}, "Ga 4p": {"electrons_per_atom": 0.7, "centre_eV": -3.4, "lower_mark_eV": -4.8, "upper_mark_eV": -1.3}, "O 2p": {"electrons_per_atom": 5.0, "centre_eV": -2.23, "lower_mark_eV": -5.0, "upper_mark_eV": -0.5}}, "shares_within_0.3_eV_of_the_valence_band_top_percent": {"O 2p": 83, "Co 3d": 14, "the rest": 3}, "shares_within_0.3_eV_of_the_conduction_band_bottom_percent": {"Co 3d": 51, "O 2p": 40, "Ga 4p": 4, "the rest": 5}, "shares_of_the_highest_filled_state_percent": {"O 2p": 78, "Co 3d": 18, "the rest": 3}, "shares_of_the_lowest_empty_state_percent": {"Co 3d": 47, "O 2p": 40, "Ga 4p": 6, "the rest": 7}, "other_spins_edge_below_the_valence_band_top_eV": 0.15, "other_spins_edge_above_the_conduction_band_bottom_eV": 0.27, "top_and_bottom_have_opposite_spins": true}, "structure": {"cell": {"a": 5.863, "c": 16.106}, "sites": [["Na", "9d", 0.5, 0, 0.5], ["Co", "3a", 0, 0, 0], ["Ga", "9e", 0.5, 0, 0], ["O", "6c", 0, 0, 0.2684], ["O", "18h", 0.1592, 0.8408, 0.0625]], "relaxed_in": "r²SCAN+U (U = 2.3 eV on Co)", "starting_structure": "a calculated one from the Alexandria database"}, "ground_state": {"method": "r²SCAN+U", "program": "our DFT code", "energy_above_hull_meV_per_atom": 17, "magnetic_order": "ferromagnetic", "kind_of_order_is_decided_in_this_method": false}, "notes_on_the_results": {"notes": ["The remaining notes are on the crystal's structure and ground state.", "The magnetic order is undecided, since the lowest states are too close to rank with confidence.", "The gap depends on the order: in r²SCAN+U and on the same k-points, another state, with opposed spins and no net moment, has a gap that is 0.18 eV wider.", "The electrons with a U may settle in several states, and this is the lowest that a search found in this cell."]}, "run_times": {"this_property": ["Our DFT code, r²SCAN+U single point with density of states (15 atoms, 5×5×5 k-mesh, 12×12×12 k-mesh for the density of states, spin-polarised): 57 s on 16 vCPUs (Intel Xeon)."]}}